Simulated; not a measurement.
{"material": "Hf0.5Zr0.5O2 with Mg on 3.12% of the cation sites and compensating vacancies on 1.56% of the O sites, as a (001) film at +2% biaxial strain", "wanted": "its permittivity, stiffness and piezoelectric constants", "series": ["Hf0.5Zr0.5O2 with 1 X on cation sites and 1 anion vacancy, in a cell of 32 formula units, as a (001) film at +2% strain: the element X changes", "Hf0.5Zr0.5O2 with 1 Mg on cation sites and 1 anion vacancy, in a cell of 32 formula units, as a (001) film: the strain changes", "Fluorite oxides with 1 Mg on cation sites and 1 anion vacancy, in a cell of 32 formula units, as a (001) film at +2% strain: the host changes", "Hf0.5Zr0.5O2 with n Mg on cation sites and n anion vacancies, in a cell of 32 formula units, as a (001) film at +2% strain: the number n changes"], "method": "Plane-wave PAW DFT in our DFT code, at 0 K, in a neutral periodic cell of 32 formula units, Zr16Hf15MgO63, with a smooth cutoff centred at 570 eV (510 in HSE06). Structures were searched with the learned potential PET-MAD, and relaxed on the forces of r²SCAN+rVV10. The cations are in one fixed quasi-random arrangement. Vacancies and guest anions are on the lowest sites that a search of each stress-free phase found. The search for the tetragonal phase leans against forms in which Hf and Zr lose their eighth bond, so such a form can lie lower. The film is a bulk cell with no surfaces, whose plane is held at this strain from the same composition's stress-free polar phase (positive is tensile). It can stretch and shear out of that plane. The other phases are clamped to that plane, each in the lowest of the orientations that fit it best. One that wasn't found may last in an orientation that fits less well. Values in r²SCAN, PBEsol and LDA are each relaxed again in that functional, on its own lattice. Gaps are between the last filled and the first empty level on four k-points that include Γ, after a search for lower electronic states, and HSE06's are on the r²SCAN+rVV10 structures. Optical permittivities and Born charges are by perturbation theory, on k-points that our DFT code refines. The ions' harmonic response, the stiffness and the Berry phases are by finite differences on the k-point (¼, ¼, ¼).", "definitions": "Permittivities are relative and at fixed strain, stiffnesses are at fixed field, and piezoelectric constants are the proper ones. All are those of one domain, with no part from moving walls, hopping defects or a change of phase. Axes 1, 2 and 3 are x, y and z, which lie along or near each cell's a, b and c. In the polar phase a is the long axis, and c points along the polarisation as counted from the fluorite structure. The tetragonal phase has a cell like the fluorite's, and its fourfold axis is that of its largest shift, which is usually a. d33f is along the normal of the film, with the plane across it clamped. A mean is a third of the trace. Stiffnesses are the slopes of the stress in the strained state, and C13 is that of σ3. The effective polar frequency is that at which one vibration with all the Born charges' strength would give the ions' part of the permittivity. The shifts are means along axis 3, for a field or a strain along it, and linearity is tested only there. Coordinations are Hoppe's effective ones.", "known_errors": ["Mean errors of r²SCAN+rVV10 against measurements at room temperature, with marks that were set beforehand: monoclinic and polar fluorites' static permittivity, 17% on 4 values (mark 25%); bulk yttria-stabilised zirconia's static permittivity, 21% on 4 values (mark 20%) and 44% on 1 change with doping, which misses; doped tetragonal and cubic films' static permittivity, 41% on 6 values (mark 25%), which misses; yttria-stabilised zirconia's optical permittivity, 9% on 1 value (mark 10%).", "For HfO2 and its alloys alone, the sizes were off by these amounts: static permittivity −31 to +145% (8 values).", "For ZrO2 and its alloys alone, the sizes were off by these amounts: static permittivity −11 to +27% (6 values); optical permittivity +9% (1 value).", "Laboratories differ by up to about half on these permittivities. Stiffnesses, piezoelectric constants, strained films and uncompensated vacancies weren't checked against measurements.", "Against denser k-meshes, in one or two doped cells, the semilocal permittivities, stiffnesses and e33 moved by 0.2% at most, and the shears' e by under 2%, but the one k-point splits tetragonal HfO2's two equal principal values by up to 6%.", "In 16 polar cells VASP, along our DFT code's patterns of shifts, differed on average by 2.9% in the ions' part of ε33, 3.7% in e33 and 0.6% in C33.", "In 3 doped hafnias, the standard deviation between two or three quasi-random arrangements was 0 to 2% in the monoclinic phase's mean static permittivity, 1 to 5% in the polar one's, 18 to 39% in the tetragonal one's and 7 to 43% in e33.", "In 5 doped zirconias, the standard deviation between two or three quasi-random arrangements was 0 to 1% in the monoclinic phase's mean static permittivity, 1 to 10% in the polar one's, 2 to 7% in the tetragonal one's and 3 to 32% in e33."], "phases": {"polar orthorhombic (Pca2₁)": {"mean_static_permittivity": {"r²SCAN+rVV10": 25.1, "r²SCAN": 26.1, "PBEsol": 26.6, "LDA": 24.7}, "static_permittivity_normal_to_the_film": {"r²SCAN+rVV10": 26.3, "r²SCAN": 27.5, "PBEsol": 27.2, "LDA": 25.1}, "static_permittivity_11_22_33": {"r²SCAN+rVV10": [20.9, 28.0, 26.3], "r²SCAN": [21.2, 29.8, 27.5], "PBEsol": [22.3, 30.2, 27.2], "LDA": [21.2, 27.6, 25.1]}, "mean_optical_permittivity": {"r²SCAN+rVV10": 4.81, "r²SCAN": 4.78, "PBEsol": 5.24, "LDA": 5.25}, "e33_C_per_m2": {"r²SCAN+rVV10": -1.98, "r²SCAN": -1.94, "PBEsol": -1.91, "LDA": -2.01}, "e31_C_per_m2": {"r²SCAN+rVV10": -2.77, "r²SCAN": -3.29, "PBEsol": -2.69, "LDA": -2.07}, "e32_C_per_m2": {"r²SCAN+rVV10": -1.9, "r²SCAN": -2.01, "PBEsol": -1.86, "LDA": -1.69}, "e15_C_per_m2": {"r²SCAN+rVV10": -0.51, "r²SCAN": -0.61, "PBEsol": -0.52, "LDA": -0.4}, "e24_C_per_m2": {"r²SCAN+rVV10": 0.49, "r²SCAN": 0.44, "PBEsol": 0.52, "LDA": 0.57}, "d33f_pm_per_V": {"r²SCAN+rVV10": -5.59, "r²SCAN": -5.52, "PBEsol": -5.66, "LDA": -5.75}, "C11_C22_C33_GPa": {"r²SCAN+rVV10": [256, 362, 355], "r²SCAN": [211, 356, 355], "PBEsol": [250, 347, 340], "LDA": [306, 369, 351]}, "C23_C13_C12_GPa": {"r²SCAN+rVV10": [108, 72, 76], "r²SCAN": [105, 58, 58], "PBEsol": [106, 74, 77], "LDA": [115, 95, 102]}, "C44_C55_C66_GPa": {"r²SCAN+rVV10": [81, 67, 100], "r²SCAN": [78, 56, 93], "PBEsol": [76, 62, 95], "LDA": [81, 74, 107]}, "gap_eV": {"r²SCAN+rVV10": 4.05, "r²SCAN": 4.14, "PBEsol": 3.65, "LDA": 3.6, "HSE06": 5.21}, "lattice_constants_A": {"r²SCAN+rVV10": [5.346, 5.139, 5.018], "r²SCAN": [5.363, 5.15, 5.036], "PBEsol": [5.339, 5.134, 5.009], "LDA": [5.292, 5.096, 4.962]}, "what_explains_them_in_r²SCAN+rVV10": {"angles_deg": [89.9, 90.0, 90.0], "volume_per_cation_site_A3": 34.47, "density_g_per_cm3": 7.782, "by_element": {"Mg": {"coordination": 5.1, "bond_A": 2.091, "bader_charge_e": 1.77, "mean_born_charge_e": 2.24, "shift_against_O_pm_per_MV_per_cm": 1.07, "shift_against_O_pm_per_percent_of_strain": -2.49}, "Hf": {"coordination": 6.6, "bond_A": 2.139, "bader_charge_e": 2.73, "mean_born_charge_e": 5.21, "shift_against_O_pm_per_MV_per_cm": 0.88, "shift_against_O_pm_per_percent_of_strain": -1.31}, "Zr": {"coordination": 6.5, "bond_A": 2.153, "bader_charge_e": 2.69, "mean_born_charge_e": 5.29, "shift_against_O_pm_per_MV_per_cm": 0.95, "shift_against_O_pm_per_percent_of_strain": -1.36}, "O": {"coordination": 3.3, "bond_A": 2.145, "bader_charge_e": -1.36, "mean_born_charge_e": -2.62}}, "mean_stress_in_the_plane_GPa": 8.0, "anions'_mean_polar_shift_A": 0.249, "vacancies'_and_guest_anions'_sites": [{"what": "anion vacancy", "bonded_sites": ["Hf", "Mg", "Zr"], "nearest_dopant_A": 2.1}], "effective_polar_frequency_per_cm": 285, "ions'_part_of_the_permittivity_33": {"linear": 21.5, "between fields of ±1 MV/cm": 21.5}, "with_the_ions_clamped": {"e33_C_per_m2": 0.56, "C33_GPa": 414}, "ions'_part_of_e33_C_per_m2": {"linear": -2.53, "between strains of ±0.5%": -2.54}}}, "tetragonal (P4₂/nmc)": {"not_found": "It relaxed to a structure nearer to the monoclinic phase. It ended 0.09 Å rms from the pure monoclinic phase, with 0 atoms over 0.7 Å from its sites, and 9% of the way to the tetragonal phase."}, "monoclinic (P2₁/c)": {"orientation": "It has its long axis (when stress-free) in the film's plane and its twofold axis in the film's plane.", "mean_static_permittivity": {"r²SCAN+rVV10": 18.1, "r²SCAN": 18.6, "PBEsol": 19.0, "LDA": 18.0}, "static_permittivity_normal_to_the_film": {"r²SCAN+rVV10": 20.4, "r²SCAN": 20.8, "PBEsol": 21.5, "LDA": 20.4}, "static_permittivity's_principal_values": {"r²SCAN+rVV10": [15.3, 18.6, 20.5], "r²SCAN": [15.7, 19.0, 20.9], "PBEsol": [16.1, 19.4, 21.6], "LDA": [15.2, 18.4, 20.5]}, "mean_optical_permittivity": {"r²SCAN+rVV10": 4.64, "r²SCAN": 4.62, "PBEsol": 5.04, "LDA": 5.04}, "gap_eV": {"r²SCAN+rVV10": 4.3, "r²SCAN": 4.32, "PBEsol": 3.75, "LDA": 3.73, "HSE06": 5.39}, "lattice_constants_A": {"r²SCAN+rVV10": [5.346, 5.139, 5.136], "r²SCAN": [5.363, 5.15, 5.148], "PBEsol": [5.339, 5.134, 5.132], "LDA": [5.292, 5.096, 5.092]}, "what_explains_them_in_r²SCAN+rVV10": {"angles_deg": [89.8, 99.7, 90.0], "volume_per_cation_site_A3": 34.77, "density_g_per_cm3": 7.714, "by_element": {"Mg": {"coordination": 5.7, "bond_A": 2.119, "bader_charge_e": 1.77, "mean_born_charge_e": 2.26, "shift_against_O_pm_per_MV_per_cm": 0.45}, "Hf": {"coordination": 6.6, "bond_A": 2.123, "bader_charge_e": 2.72, "mean_born_charge_e": 5.15, "shift_against_O_pm_per_MV_per_cm": 0.59}, "Zr": {"coordination": 6.6, "bond_A": 2.135, "bader_charge_e": 2.68, "mean_born_charge_e": 5.23, "shift_against_O_pm_per_MV_per_cm": 0.61}, "O": {"coordination": 3.4, "bond_A": 2.131, "bader_charge_e": -1.36, "mean_born_charge_e": -2.59}}, "mean_stress_in_the_plane_GPa": 0.0, "vacancies'_and_guest_anions'_sites": [{"what": "anion vacancy", "bonded_sites": ["Hf", "Mg", "Zr"], "nearest_dopant_A": 2.1}], "effective_polar_frequency_per_cm": 347, "ions'_part_of_the_permittivity_33": {"linear": 15.6, "between fields of ±1 MV/cm": 15.6}}}}, "changes": {"from": "Hf0.5Zr0.5O2 with Mg on 3.12% of the cation sites and compensating vacancies on 1.56% of the O sites, as a (001) film at 0% biaxial strain", "the polar phase's static permittivity normal to the film": {"r²SCAN+rVV10": 1.8, "r²SCAN": 2.2, "PBEsol": 1.8, "LDA": 1.1, "methods_agree_on_the_sign": "yes"}, "the polar phase's e33, in C/m²": {"r²SCAN+rVV10": -0.64, "r²SCAN": -0.73, "PBEsol": -0.64, "LDA": -0.57, "methods_agree_on_the_sign": "yes"}, "the polar phase's d33 with its plane clamped, in pm/V": {"r²SCAN+rVV10": -2.16, "r²SCAN": -2.41, "PBEsol": -2.26, "LDA": -2.03, "methods_agree_on_the_sign": "yes"}}, "r²SCAN+rVV10_structure_of_the_polar_phase": {"cell_A": [[10.692, 0.0, 0.0], [0.0, 10.278, 0.0], [0.001, 0.026, 10.037]], "fractional_positions": {"Mg": "0.9641 0.9721 0.9805", "Hf": "0.9846 0.9921 0.5018; 0.0153 0.7605 0.2487; 0.9829 0.4973 0.5042; 0.0146 0.2554 0.7502; 0.7347 0.7593 0.4995; 0.7328 0.2562 0.5003; 0.5168 0.7570 0.7490; 0.5159 0.7590 0.2517; 0.4894 0.4958 0.9979; 0.4842 0.4932 0.4981; 0.5176 0.2586 0.7493; 0.2635 0.9897 0.2529; 0.2325 0.7593 0.0017; 0.2331 0.7584 0.5013; 0.2534 0.2630 0.9902", "Zr": "0.0138 0.7598 0.7534; 0.9862 0.4897 0.9982; 0.0104 0.2660 0.2683; 0.7668 0.9940 0.7488; 0.7716 0.9922 0.2453; 0.7358 0.7570 0.0022; 0.7648 0.4912 0.7516; 0.7653 0.4950 0.2497; 0.7383 0.2528 0.0018; 0.4846 0.9906 0.0008; 0.4838 0.9903 0.5022; 0.5166 0.2564 0.2507; 0.2599 0.9901 0.7569; 0.2647 0.4972 0.7469; 0.2652 0.4946 0.2470; 0.2369 0.2561 0.5006", "O": "0.8562 0.8519 0.8681; 0.8876 0.8575 0.6216; 0.8639 0.8597 0.3749; 0.8837 0.8468 0.1241; 0.9334 0.5891 0.8230; 0.8181 0.5936 0.5727; 0.9330 0.5934 0.3249; 0.8168 0.5863 0.0695; 0.8645 0.3548 0.8760; 0.8882 0.3583 0.6259; 0.8623 0.3593 0.3788; 0.8942 0.3558 0.1279; 0.9295 0.0927 0.8139; 0.8166 0.0913 0.5674; 0.9358 0.0927 0.3243; 0.8323 0.0955 0.0750; 0.6086 0.8903 0.8759; 0.6373 0.8888 0.6257; 0.6116 0.8895 0.3769; 0.6372 0.8919 0.1262; 0.6800 0.6551 0.8229; 0.5685 0.6566 0.5715; 0.6827 0.6587 0.3226; 0.5679 0.6569 0.0765; 0.6133 0.3913 0.8752; 0.6380 0.3898 0.6251; 0.6119 0.3911 0.3764; 0.6420 0.3889 0.1252; 0.6791 0.1567 0.8241; 0.5682 0.1562 0.5743; 0.6844 0.1580 0.3224; 0.5692 0.1540 0.0748; 0.3608 0.8584 0.8778; 0.3857 0.8567 0.6280; 0.3621 0.8564 0.3771; 0.3888 0.8587 0.1273; 0.4334 0.5944 0.8226; 0.3194 0.5931 0.5704; 0.4324 0.5915 0.3205; 0.3172 0.5885 0.0690; 0.3688 0.3622 0.8692; 0.3904 0.3580 0.6217; 0.3608 0.3594 0.3713; 0.3948 0.3594 0.1194; 0.4262 0.0993 0.8291; 0.3161 0.0919 0.5774; 0.4304 0.0920 0.3249; 0.3066 0.0938 0.0766; 0.1110 0.8863 0.8809; 0.1358 0.8922 0.6276; 0.1120 0.8907 0.3796; 0.1431 0.8827 0.1340; 0.1819 0.6570 0.8250; 0.0708 0.6565 0.5758; 0.1839 0.6571 0.3256; 0.0722 0.6467 0.0801; 0.1175 0.3901 0.8774; 0.1389 0.3896 0.6261; 0.1111 0.3972 0.3783; 0.1403 0.3562 0.1265; 0.1755 0.1550 0.8358; 0.0675 0.1582 0.5731; 0.1775 0.1554 0.3218"}}, "run_times": ["one phase's search with PET-MAD, and its r²SCAN+rVV10 relaxations in our DFT code, 6 runs (95 atoms): 523 to 2,620 s each on 4 vCPUs (AMD EPYC).", "one phase's r²SCAN+rVV10 relaxations in our DFT code as a clamped film, with starts and steps from PET-MAD, 3 runs (95 atoms): 210 to 507 s each on 8 vCPUs (AMD EPYC, Intel Xeon).", "r²SCAN+rVV10 relaxations and responses to fields and strains, for 2 phases, in our DFT code (95 atoms): 3,304 s on 16 vCPUs (Intel Xeon).", "the phases relaxed again in r²SCAN, in our DFT code, with steps from PET-MAD (95 atoms): 138 s on 8 vCPUs (AMD EPYC).", "r²SCAN relaxations and responses to fields and strains, for 2 phases, in our DFT code (95 atoms): 2,568 s on 16 vCPUs (Intel Xeon).", "the phases relaxed again in PBEsol, in our DFT code, with steps from PET-MAD (95 atoms): 324 s on 8 vCPUs (Intel Xeon).", "PBEsol relaxations and responses to fields and strains, for 2 phases, in our DFT code (95 atoms): 1,621 s on 16 vCPUs (Intel Xeon).", "the phases relaxed again in LDA, in our DFT code, with steps from PET-MAD (95 atoms): 89 s on 8 vCPUs (AMD EPYC).", "LDA relaxations and responses to fields and strains, for 2 phases, in our DFT code (95 atoms): 703 s on 16 vCPUs (AMD EPYC).", "HSE06 single points in our DFT code, with a search for lower electronic states (95 atoms): 22 s on one H100."]}